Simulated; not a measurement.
{"formula": "Rb2Ba3Cu2Sb2S10", "space_group": "C2/m", "property": "lattice thermal conductivity", "of": {"temperature_K": 300}, "method": {"name": "the phonons' Boltzmann equation with three-phonon, four-phonon and isotope scattering, and wave-like tunnelling between branches, on forces from r²SCAN+rVV10", "program": "The DFT code, phono3py 4.13 and FourPhonon 1.3, with our own scripts for the force constants", "known_error": "In our test of r²SCAN near 300 K on 7 crystals with such strongly damped phonons, it was typically a factor of 1.4 from the measured value, and mostly too low."}, "notes": ["The crystal is taken as perfectly ordered, and any mixing of its elements on one kind of site, as in a solid solution, would usually lower the conductivity, and greatly if their masses differ widely.", "The conductivity is a mean over directions, for the perfect lattice as it is at 0 K, whether or not that survives to this temperature.", "The force constants were fitted to the forces in 74 randomly displaced supercells, with Born charges found by perturbation theory with r²SCAN.", "The strongest bonds set the cubic forces' share, which says little of a loosely held atom.", "The carriers' medians are weighted by the heat that each mode carries, and that of the free path needn't be the product of the other two. These medians follow whichever modes still carry the heat, so more scattering can raise them.", "Branches are counted from the lowest at each wavevector.", "The phonons' mesh has 378 wavevectors, and a listed mode's share of the heat is that of all its equivalent wavevectors together. The modes nearest Γ also stand for the longer waves that the mesh misses, so their shares, and those of the lowest frequencies, depend on the mesh. The four-phonon rates are sampled at random, so the lifetime and share of a mode that is scattered mostly that way can be far off.", "Tunnelling between branches is in the conductivity, and is left out of the shares of the heat and of the medians.", "An element's sites are numbered in the order in which the structure lists them.", "Wavevectors q are in the reciprocal axes of the conventional cell.", "The values leave out spin–orbit coupling.", "The remaining notes are on the crystal's structure and ground state.", "r²SCAN+rVV10 puts Cu's and Ag's filled d levels too high, so such a compound's gap is typically 0.6 to 1.1 eV too narrow, and can close."], "caution": "Some of these results are doubtful; see the notes after them.", "structure": {"cell": {"a": 15.878, "b": 7.344, "c": 9.257, "beta": 116}, "sites": [["Rb", "4i", 0.2895, 0, 0.066], ["Ba", "2a", 0, 0, 0], ["Ba", "4i", 0.1664, 0, 0.5098], ["Cu", "4h", 0, 0.2927, 0.5], ["Sb", "4i", 0.4331, 0, 0.7814], ["S", "4i", 0.3825, 0, 0.4919], ["S", "8j", 0.0653, 0.1464, 0.738], ["S", "8j", 0.1698, 0.2551, 0.2198]], "relaxed_in": "r²SCAN+rVV10", "starting_structure": "a calculated one from the Open Quantum Materials Database"}, "values": {"conductivity_W_per_m_K": 0.59, "conductivity_by_axis_W_per_m_K": {"a": 0.6, "b": 0.66, "c": 0.61}, "principal_conductivities_W_per_m_K": [0.46, 0.66, 0.66], "isotopically_pure_conductivity_W_per_m_K": 0.6, "conductivity_in_100_nm_grains_W_per_m_K": 0.52, "conductivity_by_axis_within_one_100_nm_grain_W_per_m_K": {"a": 0.52, "b": 0.59, "c": 0.51}, "frequency_below_which_heat_is_carried_in_100_nm_grains_cm-1": {"50%": 31, "90%": 89}, "percent_of_heat_by_the_lowest_three_branches_in_100_nm_grains": 72, "lattice_thermal_diffusivity_mm2_per_s": 0.39, "isochoric_heat_capacity_MJ_per_m3_K": 1.52, "heat_carriers": {"median_free_path_nm": 13, "median_speed_km_per_s": 1.8, "median_lifetime_ps": 6.9, "percent_of_heat_capacity_that_carries_half_the_heat": 0.44}, "frequency_below_which_heat_is_carried_cm-1": {"50%": 28, "90%": 80}, "percent_of_heat_by_frequency_cm-1": {"0 to 20": 25, "20 to 40": 46, "40 to 60": 12, "60 to 80": 7, "80 to 100": 3, "100 to 120": 1, "120 to 140": 0, "140 to 160": 1, "over 160": 5}, "percent_of_heat_by_branch": {"1": 19, "2": 30, "3": 28, "4": 3, "5": 1, "6": 1, "7 to 57": 18}, "modes_that_carry_the_most_heat": [{"branch": 3, "at": "q = (0, 0, 1/7)", "equivalent_wavevectors": 2, "frequency_cm-1": 21, "speed_km_per_s": 3.6, "lifetime_ps": 19, "percent_of_heat": 4.8}, {"branch": 3, "at": "q = (1/3, 0, −1/7)", "equivalent_wavevectors": 2, "frequency_cm-1": 27, "speed_km_per_s": 3.6, "lifetime_ps": 14, "percent_of_heat": 4.2}, {"branch": 3, "at": "q = (0, 1/9, 0)", "equivalent_wavevectors": 2, "frequency_cm-1": 18, "speed_km_per_s": 3.4, "lifetime_ps": 22, "percent_of_heat": 4.0}, {"branch": 3, "at": "q = (0, 1/9, 1/7)", "equivalent_wavevectors": 4, "frequency_cm-1": 28, "speed_km_per_s": 3.5, "lifetime_ps": 9.3, "percent_of_heat": 3.6}, {"branch": 3, "at": "q = (1/3, 0, 0)", "equivalent_wavevectors": 2, "frequency_cm-1": 26, "speed_km_per_s": 3.2, "lifetime_ps": 12, "percent_of_heat": 2.8}, {"branch": 3, "at": "q = (1/3, 1/9, −1/7)", "equivalent_wavevectors": 4, "frequency_cm-1": 32, "speed_km_per_s": 3.2, "lifetime_ps": 6.9, "percent_of_heat": 2.6}, {"branch": 2, "at": "q = (0, 1/9, 0)", "equivalent_wavevectors": 2, "frequency_cm-1": 11, "speed_km_per_s": 2.2, "lifetime_ps": 30, "percent_of_heat": 2.3}, {"branch": 1, "at": "q = (1/3, 1/9, −1/7)", "equivalent_wavevectors": 4, "frequency_cm-1": 17, "speed_km_per_s": 1.8, "lifetime_ps": 18, "percent_of_heat": 2.2}], "heat_capacity_weighted_anharmonic_linewidth_percent_of_frequency": 6.9, "that_linewidth_without_four_phonon_scattering_percent": 4.5, "cubic_forces_at_classical_thermal_displacements_percent_of_harmonic": 23, "four_phonon_percent_of_heat_carrying_phonons_scattering": 21, "tunnelling_percent_of_conductivity": 31}, "ground_state": {"method": "r²SCAN+rVV10", "program": "dft", "energy_above_hull_meV_per_atom": 0, "magnetic_order": "none"}, "notes_on_the_results": {"notes": ["The direction of the lowest principal value lies 31° from the normal to b and c.", "The conductivity would be 22% higher without four-phonon scattering, and unchanged in the relaxation-time approximation.", "Our own correction for the longest sound waves, which phono3py's mesh samples poorly, gives 12% of the conductivity.", "The grains' walls are taken to scatter every phonon. The conductivity in grains includes 0.18 W/(m K) of tunnelling, which was calculated again with the walls' scattering added to the modes' widths. The values by axis within one grain include tunnelling.", "Tunnelling isn't calculated again for the mean values without four-phonon scattering and with one isotope of each element, but is held at 0.18 W/(m K).", "By the fitted force constants, the lowest optical mode at Γ is 45 cm⁻¹, with 61% of its kinetic energy on Ba (61% on Ba2), 21% on Cu and 14% on S; and the lowest mode of the waves that double the cell, at q = (1, 0, 1/2), is 28 cm⁻¹, moving the atoms mostly along b, with 77% of its kinetic energy on Ba (70% on Ba2), 11% on S and 10% on Cu. Under 40 cm⁻¹ the fit can be off by tens of cm⁻¹, and can hide a weak instability. A mode can be low because its atoms are heavy, so these shares needn't show which atom is held most loosely.", "At 300 K its phonons are strongly damped. Heat then also shifts their frequencies, which is left out, and can change the value by a third or more.", "A separate calculation of its harmonic spectrum, by frozen waves, found no imaginary mode at its own wavevectors."]}, "run_times": {"this_property": ["Drawing of randomly displaced supercells: 2 s on 4 vCPUs (AMD EPYC).", "r²SCAN+rVV10 single point, 78 runs: from 10 s (57 atoms, 4 k-points) to 63 s (95 atoms, 4 k-points) on 16 vCPUs, summing to 28 min.", "r²SCAN DFPT permittivity and Born charges with their ground state (19 atoms, 36 k-points, further k-points of its own for the field's response): 44 s on 16 vCPUs (AMD EPYC).", "phono3py and FourPhonon, phonon Boltzmann transport with three-phonon scattering and randomly sampled four-phonon processes, after a fit of force constants to given forces (19 atoms, 378 three-phonon q-points): 5.4 min on 16 vCPUs (Intel Xeon).", "Together these used 9.2 vCPU-hours."]}}